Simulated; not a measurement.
{"formula": "NaS2", "space_group": "I-42d", "property": "point defect", "of": {"defect": "N on S's site", "site": ["S", "16e", 0.1171, 0.6468, 0.6483]}, "method": {"name": "HSE06 supercell at one k-point, with the atoms held where r²SCAN left them after a search in PBEsol, and corrected for its size", "program": "VASP 6.6.1, with our DFT code for the band gap and the permittivities, and pydefect 0.10.1 for the correction"}, "notes": ["Charges from +1 to −1 were calculated, in a supercell of 48 atoms whose images lie 9.6 Å apart. There, at one mean-value k-point, away from Γ, VASP relaxed eleven defect structures with PBEsol, and then, with r²SCAN, the best at each charge that the defect held. A relaxation stops, often at its first step in the second functional, once it is predicted to gain under 4 meV more in the first or 8 meV in the second, and that gain is counted. One that runs out of steps may have up to 50 meV left. The size correction (after Kumagai and Oba) uses a static permittivity of 8.0 to 8.7 by axis. Of two sites it is on the one that is lowest at a charge of −1, by 0.58 eV in PBEsol. Its other charges were started only there, and on another site its levels may differ.", "Only the nearest neighbours are listed, so longer bonds may be left out.", "The remaining notes are on the crystal's structure and ground state.", "The gap in r²SCAN is typically 20 to 30% too narrow, by our tests."], "caution": "Some of these results are doubtful; see the notes after them.", "values": {"host_band_gap_eV": 3.09, "stable_charges": [1, 0, -1], "transition_levels": [{"charges": "+1/0", "above_valence_band_eV": 0.68, "below_conduction_band_eV": 2.41}, {"charges": "0/-1", "above_valence_band_eV": 2.1, "below_conduction_band_eV": 0.99}]}, "structure": {"cell": {"a": 9.622, "c": 11.714}, "sites": [["Na", "8c", 0, 0, 0.1747], ["Na", "8d", 0.2708, 0.25, 0.125], ["S", "16e", 0.0325, 0.2531, 0.2968], ["S", "16e", 0.1171, 0.6468, 0.6483]], "relaxed_in": "r²SCAN", "starting_structure": "a measured one from the Crystallography Open Database"}, "ground_state": {"method": "r²SCAN", "program": "our DFT code", "energy_above_hull_meV_per_atom": 0, "magnetic_order": "none"}, "notes_on_the_results": {"notes": ["VASP then ran HSE06 on three of the defect's structures and on the perfect cell, with the atoms held. Those are the states that were stable in r²SCAN or might become so, and the hybrid hasn't tested any other charge. The valence-band top is the perfect cell's highest level, moved by r²SCAN's step from its k-point to the true top, and the gap of 3.1 eV is HSE06's by our DFT code.", "As the Fermi level rises through the gap, the defect's charge goes from +1 to 0, then −1. (+1/0) lies 0.68 eV above the valence-band top and 2.41 eV below the conduction-band bottom. (0/−1) lies 2.10 eV above the valence-band top and 0.99 eV below the conduction-band bottom.", "Counting from the valence-band top, the study from r²SCAN's energies, in the same gap, has (+1/0) at 0.80 eV; (0/−1) at 1.98 eV.", "At a charge of −1, it has 2 S at 1.63 to 1.78 Å, where S had 2 S at 2.07 Å. At a charge of 0, with one unpaired electron and 64% of the atoms' spin on one N, it has 2 S at 1.67 to 1.70 Å, where S had 2 S at 2.07 Å, and lies 1.0 Å off the site. At a charge of +1, it has 2 S at 1.62 to 1.66 Å, where S had 2 S at 2.07 Å, and lies 1.1 Å off the site, and one S atom has moved 0.7 Å off its site.", "At a charge of +1, HSE06 leaves a force of 0.8 eV/Å, net of any in the perfect cell, on an atom, so that state might gain up to some tenths of an eV by relaxing.", "HSE06 often makes so wide a gap too narrow, by a few tenths of an eV or, in the widest, by over 2 eV, so levels may lie further from one edge or both than is given, and one just inside the true gap may be missed."], "on_the_method": {"known_error": "Only two deep acceptors' levels were checked, which were 0.06 and 0.13 eV deeper than measured."}}, "run_times": {"this_property": ["Our DFT code, r²SCAN single point (24 atoms, 16 k-points): 11 s on 4 vCPUs (Intel Xeon).", "Our DFT code, HSE06 single point with band energies (24 atoms, 16 k-points, bands at 5 k-points): 3.3 min on 16 vCPUs (Intel Xeon).", "Our DFT code, r²SCAN single point with band energies (24 atoms, 45 k-points, bands at 4 k-points): 13 s on 4 vCPUs (Intel Xeon).", "Our DFT code, r²SCAN DFPT Γ-point phonons, permittivity and Born charges with their ground state (24 atoms, 3×3×3 k-mesh, further k-points of its own for the field's response): 56 s on 16 vCPUs (Intel Xeon).", "pydefect, finite-size charge corrections, 12 runs: 2 to 3 s each on 4 vCPUs (Intel Xeon), summing to 25 s.", "Its runs, timed or not, include those on the perfect crystal, and the semilocal search for the defect's structures."]}}